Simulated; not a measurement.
{"formula": "SeO2", "space_group": "Pmc2_1", "property": "large polarons", "method": {"name": "r²SCAN+rVV10, by Fröhlich's model and Feynman's solution of it, from the band masses, the Born charges and the vibrations at Γ, with the response to a field in r²SCAN", "program": "dft", "known_error": "In our tests on six simple semiconductors and halides, the electrons' coupling lay within 20% of the value that follows from measurements in five (listed by Devreese, arXiv:cond-mat/0004497) and was half of it in CuCl (whose measured phonon we took from memory), and holes, edges of d or f bands and compounds of Pb, Bi or Po weren't tested."}, "notes": ["Spin–orbit coupling is left out. Where an edge is made of the levels of Se, other than s levels, it can change that carrier's mass severalfold, and the other values change with the mass.", "Masses are in electron masses, at the polar phonons' energy from each band edge, and α is the Fröhlich coupling. The model leaves out short-range forces, which can trap a carrier whatever its α.", "Here k is in the reciprocal vectors of the cell that is given.", "The remaining notes are on the crystal's structure and ground state.", "A crystal with this formula and space group has been made, but this one began from another, predicted structure, and needn't have the same arrangement of atoms.", "The gap in r²SCAN+rVV10 is typically 20 to 30% too narrow, by our tests."], "caution": "Some of these results are doubtful; see the notes after them.", "structure": {"cell": {"a": 5.081, "b": 4.496, "c": 14.603}, "sites": [["Se", "2a", 0, -0.0423, 0], ["Se", "2a", 0, 0.5254, 0.2521], ["Se", "2b", 0.5, 0.0875, 0.8103], ["Se", "2b", 0.5, 0.335, 0.0629], ["O", "2a", 0, 0.1737, 0.2781], ["O", "2a", 0, 0.3976, 0.52], ["O", "2b", 0.5, -0.0574, 0.9124], ["O", "2b", 0.5, 0.5252, 0.6658], ["O", "4c", 0.249, 0.0593, 0.0831], ["O", "4c", 0.2502, 0.6367, 0.3327]], "relaxed_in": "r²SCAN+rVV10", "starting_structure": "a calculated one from the Alexandria database"}, "values": {"electron_frohlich_coupling": 2.62, "electron_polaron_binding_meV": 160, "electron_polaron_mass_m_e": 2.1, "hole_frohlich_coupling": 4.17, "hole_polaron_binding_meV": 270, "hole_polaron_mass_m_e": 13, "mean_longitudinal_polar_phonon_meV": 61}, "ground_state": {"method": "r²SCAN+rVV10", "program": "dft", "energy_above_hull_meV_per_atom": 0, "magnetic_order": "none"}, "notes_on_the_results": {"notes": ["ε∞ is 3.98 and ε₀ is 10.2, and 1/ε∞ − 1/ε₀, as a mean over directions, is 0.145. The longitudinal polar modes that screen most lie between 37 and 113 meV. One mean stands for them only roughly.", "Electrons, at a point near k = (0, 0.05, 0): the conductivity mass is 1.0, and α uses ⟨√m⟩² = 1.4. Summed over the polar modes, α is 2.62, and with a mean phonon of 59 meV the length √(ħ/2mω) is 6.9 Å. The polaron is bound by 160 meV, and its mass is 2.1. With the band's anisotropy, the coupling adds to the polaron's mass, to first order, as α = 3.67 would in a round band. By direction and band, the masses run from about 0.45 to 5.5 or more, so one mass stands for them only roughly. Another valley at a point near k = (0, 0.5, 0), 0.12 eV further from the gap, is left out.", "Holes, at a point near k = (0.5, 0.14, 0): the conductivity mass is 4.6, and α uses ⟨√m⟩² = 3.4. Summed over the polar modes, α is 4.17, and with a mean phonon of 61 meV the length √(ħ/2mω) is 4.3 Å. The polaron is bound by 270 meV, and its mass is 13. So heavy a carrier, with so short a length, may really be a small polaron, which this model doesn't describe.", "Each band within 0.12 eV of an edge is calculated out to 0.4 Å⁻¹ from it, and interpolated smoothly between the calculated directions. The conductivity mass is from the carriers' mean squared speed in those bands, by Boltzmann's weights. Their kT is set to two fifths of the phonons' energy, so that a parabolic band's current would be carried at that energy.", "For the coupling and the range of masses, a band is taken as a parabola in each direction, which understates α and the polaron's mass where it flattens further out. Where it doesn't reach the phonons' energy, the parabola is fitted where it comes nearest to that, and is rough. In the coupling, a split-off band counts by its Boltzmann factor at 300 K, or is left out if it's over 0.04 eV away and flat in some direction. A polaron's mass is the conductivity mass times the factor that Feynman's whole solution gives for the ellipsoid that best fits its band.", "The remaining notes are on the crystal's structure and ground state.", "The crystal's relaxation moved far from the starting structure."]}, "run_times": {"this_property": ["r²SCAN+rVV10 finite-difference Γ-point phonons with their ground state (24 atoms, 32 k-points): 5.4 min on 16 vCPUs (Intel Xeon).", "r²SCAN DFPT permittivity and Born charges with their ground state (24 atoms, 32 k-points, further k-points of its own for the field's response): 15 s on 16 vCPUs (AMD EPYC).", "r²SCAN+rVV10 single point with band energies, 5 runs (24 atoms, 32 k-points): from 7 s (bands at 11 k-points) to 36 s (bands at 99 k-points) on 16 vCPUs (Intel Xeon), summing to 1.7 min.", "r²SCAN+rVV10 single point with band energies, 2 runs (24 atoms, 32 k-points, bands at 1 k-point): 32 to 34 s each on 4 vCPUs (Intel Xeon).", "Together these used 2.0 vCPU-hours."]}}